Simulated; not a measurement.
{"formula": "K2CuF4", "space_group": "I4/mmm", "property": "magnetic ordering temperature, exchange couplings and magnons", "method": {"name": "r²SCAN+U (U = 3 eV on Cu) fit to collinear orders' energies, with a classical Monte Carlo", "program": "The DFT code and UppASD 6.0.2", "known_error": "Our tests had too few crystals with such spins to give its error."}, "notes": ["The couplings are from the energies of collinear orders, with the relaxed crystal held. 14 runs were made, in cells of up to 28 atoms. The k-meshes have 24 to 60 points.", "The Curie–Weiss temperature is much rougher than an ordering temperature, and can have the wrong sign where couplings compete.", "With the same couplings, quantum spins S would have mean-field and Curie–Weiss temperatures (S + 1)/S times as large as these classical ones.", "With a U the couplings and magnons may still be too strong. Classical spins order too low, which can hide that in the temperature.", "The remaining notes are on the crystal's structure and ground state.", "A measured crystal that otherwise matches it is reported with a distortion to a lower symmetry, which the calculated one lacks.", "A real form can lie above another if it is made at high pressure or temperature. DFT can also misrank two forms, as r²SCAN puts rutile above anatase, and hcp Co above bcc.", "In our tests on five chlorides and bromides, the gap in r²SCAN with a U was up to 1.5 eV too narrow. We have tested no fluoride, whose gap may be several eV too narrow.", "r²SCAN+U can choose the wrong magnetic order, or give one to a crystal that really has none."], "caution": "Some of these results are doubtful; see the notes after them.", "values": {"neel_temperature_K": null}, "structure": {"cell": {"a": 4.137, "c": 12.584}, "sites": [["K", "4e", 0, 0, 0.3593], ["Cu", "2a", 0, 0, 0], ["F", "4c", 0, 0.5, 0], ["F", "4e", 0, 0, 0.1517]], "relaxed_in": "r²SCAN+U (U = 3 eV on Cu)", "starting_structure": "a calculated one from the Materials Project"}, "measured": ["The measured magnetic order is ferromagnetic, at low temperature, for the crystal whose published structure has space group Cmce (quoted by McLain et al., arXiv:cond-mat/0509194, 2005).", "The measured Curie temperature is 6.25 K, for the crystal whose published structure has space group Cmce (quoted by Suzuki and Ikeda, Journal of the Physical Society of Japan, 1981).", "A real order can be non-collinear, or repeat over a longer distance than any of the few arrangements that are calculated."], "ground_state": {"method": "r²SCAN+U", "program": "dft", "energy_above_hull_meV_per_atom": 10, "magnetic_order": "antiferromagnetic"}, "notes_on_the_results": {"notes": ["Without a U, this fit gave KCuF₃ five times its measured temperature, so with spins on Cu none of the figures below is given as a value.", "They are fitted to E = −Σ J e·e over pairs of unit vectors, so a positive J favours parallel spins. There are 4 couplings, out to 8.3 Å, which take in those of longer bonds. Of the couplings, 1 is too small to tell from none, and taken as none. The fit misses the energies by 0.01 meV per spin, where those energies span 4.6 meV per spin. The spins are Cu 1.0 μB, by the orders' net moments.", "The chief couplings in meV, each with the first atom's number of such neighbours and how their spins lie: Cu–Cu −1.16 (4 at 4.14 Å, opposed), −0.28 (4 at 5.85 Å, parallel), −0.01 (4 at 8.27 Å, parallel).", "All of one atom's couplings add up to: Cu +3.48 meV. In such a sum each counts as positive where it favours this order. In the model, parallel spins lie 4.6 meV per spin above this order, with the structure held.", "In the model this order is stable against every small turn, so no spiral, canting or other order lies lower.", "In a classical Monte Carlo (UppASD) it orders at 4.3 K, against 13 K in mean field. In one direction its order has next to no stiffness, since its layers or chains are hardly coupled or since couplings cancel, and a lone layer or chain of such spins never quite orders. So the Monte Carlo's figure is only an estimate: the temperature at which the order spreads across the finite sample that was simulated, or across one of its layers. Whether and where the real crystal orders would depend on its anisotropy and on quantum fluctuations, which are left out. The Curie–Weiss temperature is −22 K for these classical spins.", "Magnons, by UppASD's linear spin-wave theory without anisotropy: their band is 6.9 meV wide, and long waves travel at 2.9 km/s in the fastest direction. The long waves' speed in the slowest direction couldn't be settled.", "The remaining notes are on the crystal's structure and ground state.", "The crystal lies 10 meV per atom above another structure of this formula, a measured one (COD 1535261) in space group Cmce."]}, "run_times": {"this_property": ["r²SCAN+U single point, 10 runs (spin-polarised): from 12 s (14 atoms, 50 k-points) to 34 s (28 atoms, 24 k-points) on 4 vCPUs (AMD EPYC), summing to 3.4 min.", "r²SCAN+U single point, 4 runs (28 atoms, spin-polarised): from 12 s to 21 s (both of those: 36 k-points) on 16 vCPUs (AMD EPYC), summing to 58 s.", "UppASD, classical Heisenberg Monte Carlo temperature scan with the model's ground state and spin waves (2 spins and 12 couplings per cell, supercells of some thousands of spins): 24 s on 16 vCPUs (AMD EPYC).", "Together these used 36 vCPU-minutes."]}}